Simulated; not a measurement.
{"formula": "Cu2MnI4", "space_group": "P-42m", "property": "relaxed structure and formation energy", "method": {"name": "r²SCAN+U+rVV10 (U = 1.7 eV on Mn)", "program": "our DFT code", "known_error": "On oxides and halides with a U in our tests, it missed measured formation enthalpies by 0.03 eV per atom and volumes by 2% on average. Its competing phases and elements may have used any of our builds. Put on one zero, their energies agreed within 0.13 meV per atom in nine of ten, but about one magnetic run in fifty ended in another state."}, "notes": ["A learned potential took the relaxation's first steps, and DFT finished it. No distortion of lower symmetry was looked for, except any that an order of spins or orbitals brings, so the crystal may be unstable against one.", "The values with spin–orbit coupling rest on a further run, with no atom moved and the spins started along c. All the others leave it out. In our tests on six compounds, our DFT code and VASP differed by 0.01 eV per atom on average in the coupling's effect on the formation energy.", "The hull is built from a list of measured and predicted phases of these elements, in the same method. Most of those were relaxed by a learned potential and then loosely by DFT, which in a few left the potential's cell as it was.", "The energies of the metals with a U, and of O₂, F₂ and Cl₂, each have a shift that is fitted to measured formation enthalpies.", "The formation energy is relative to fcc Cu, Mn's fitted energy and solid I₂.", "r²SCAN binds monovalent Cu in halides too weakly against divalent Cu and the metal, by 0.3 to 0.5 eV for each Cu atom in our tests against measurement. So it makes the real CuCl, CuBr and CuI unstable, and halides with less Cu too stable.", "Its gap is called direct or indirect in the zone of the magnetic cell, which is twice as large as the crystal's primitive cell and folds its bands.", "In our tests on five chlorides and bromides, the gap in r²SCAN with a U was up to 1.5 eV too narrow.", "With spin–orbit coupling a gap in r²SCAN+U+rVV10 is usually too narrow, so it needn't be nearer the real one than the gap without.", "r²SCAN+U+rVV10 can choose the wrong magnetic order, or give one to a crystal that really has none."], "values": {"formation_energy_eV_per_atom": -0.429, "energy_above_hull_meV_per_atom": 45, "band_gap_eV": 2.26, "gap_is_direct": true, "least_direct_gap_eV": 2.26, "density_g_per_cm3": 5.21, "volume_Å3_per_atom": 31.41, "magnetic_order": "antiferromagnetic", "kind_of_order_is_decided_in_this_method": true, "net_moment_μB_per_formula_unit": 0.0, "formation_energy_with_spin_orbit_eV_per_atom": -0.412, "band_gap_with_spin_orbit_eV": 2.13, "dimensions_of_bonding": 3, "is_polar": false, "nearest_neighbours_Å": {"Cu–I": 2.6, "Mn–I": 2.72}, "neighbours": {"Cu": "4 I at 2.60 Å [CuI₄ tetrahedron, angles 105 to 113°]", "Mn": "4 I at 2.72 Å [MnI₄ tetrahedron]", "I": "2 Cu at 2.60 Å and 1 Mn at 2.72 Å"}, "lowest_mixture_of_other_formulas": [{"formula": "Cu4I5", "space_group": "I-4", "share_of_atoms": 0.514, "formation_energy_eV_per_atom": -0.215, "structure_is_from": "OQMD"}, {"formula": "MnI2", "space_group": "P-3m1", "share_of_atoms": 0.429, "formation_energy_eV_per_atom": -0.848, "structure_is_from": "the Materials Project"}, {"formula": "Cu", "share_of_atoms": 0.057}], "energy_above_that_mixture_meV_per_atom": 45}, "structure": {"cell": {"a": 6.044, "c": 6.019}, "sites": [["Cu", "2e", 0.5, 0, 0], ["Mn", "1b", 0.5, 0.5, 0.5], ["I", "4n", 0.2368, 0.2368, 0.2467]], "relaxed_in": "r²SCAN+U+rVV10 (U = 1.7 eV on Mn)", "before_relaxation": {"source": "a calculated one from the Alexandria database", "space_group": "P-42m", "cell": {"a": 6.132, "c": 6.096}, "sites": [["Cu", "2e", 0.5, 0, 0], ["Mn", "1b", 0.5, 0.5, 0.5], ["I", "4n", 0.2433, 0.2433, 0.2462]]}}, "notes_on_the_results": {"notes": ["Through its 4 I, Cu shares corners with 4 Cu (Cu–I–Cu 110°) and 4 Mn. Through its 4 I, Mn shares corners with 8 Cu.", "Another structure of this formula, one from Alexandria in space group I-42m, lies 1 meV per atom below the crystal, which counts as a tie, and has nearly the same volume.", "Occupations of the d shells' natural orbitals, out of 1 for each spin, with U = 1.7 eV on Mn: Mn, majority 1.00 × 5 and minority 0.09, 0.08 × 2, 0.04, 0.03."]}, "run_times": {"relaxation_and_ground_state": ["The learned potential PET-OMat, first guess at the structure, which DFT may not use (7 atoms): 7 s on 4 vCPUs (Intel Xeon).", "Our DFT code, r²SCAN+U+rVV10 single point, 9 runs (spin-polarised): from 4 s (7 atoms, 32 k-points, light settings) to 41 s (14 atoms, 16 k-points, light settings) on 4 vCPUs, summing to 3.6 min.", "Our DFT code, r²SCAN+U+rVV10 single point (14 atoms, 90 k-points, spin-polarised): 36 s on 16 vCPUs (Intel Xeon).", "Our DFT code, r²SCAN+U+rVV10 relaxation (7 atoms, 48 k-points, spin-polarised, 5 steps): 47 s on 4 vCPUs (Intel Xeon).", "Our DFT code, r²SCAN+U+rVV10 single point with band energies, 3 runs (14 atoms, spin-polarised): from 16 s (16 k-points, bands at 11 k-points) to 58 s (90 k-points, bands at 58 k-points) on 16 vCPUs (Intel Xeon), summing to 1.8 min.", "Our DFT code, r²SCAN+U+rVV10+SOC single point with band energies, 2 runs (14 atoms, 16 k-points): 41 s (bands at 11 k-points) and 60 s (with a search for the band edges over many further k-points) on 16 vCPUs (Intel Xeon).", "Together these used 84 vCPU-minutes."]}}